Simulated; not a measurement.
{"formula": "Mg2Mn(PO4)2", "space_group": "P2_1/c", "property": "magnetic ordering temperature, exchange couplings and magnons", "method": {"name": "r²SCAN+U (U = 1.7 eV on Mn) fit to collinear orders' energies, with a classical Monte Carlo", "program": "The DFT code and UppASD 6.0.2", "known_error": "On oxides and fluorides with a U it was mostly too low, and came within a quarter of the measured ordering temperature for 7 of 9 in our first test but only 1 of 11 in a second, where it gave 0.1 to 2 times the measured one, and it was far too high for a ferromagnetic iodide."}, "notes": ["The couplings are from the energies of collinear orders, with the relaxed crystal held. 17 runs were made, in cells of up to 52 atoms. The k-meshes have 16 to 36 points.", "The magnons are from linear spin-wave theory without anisotropy.", "The Curie–Weiss temperature is much rougher than an ordering temperature, and can have the wrong sign where couplings compete.", "A coupling's neighbours are the number of such pairs that an atom of its first site has, on average.", "With the same couplings, quantum spins S would have mean-field and Curie–Weiss temperatures (S + 1)/S times as large as these classical ones.", "With a U the couplings and magnons may still be too strong. Classical spins order too low, which can hide that in the temperature.", "The remaining notes are on the crystal's structure and ground state.", "In our tests on oxides of divalent Mn or Ni, the gap in r²SCAN with a U was mostly too narrow, by up to 1.8 eV.", "r²SCAN+U can choose the wrong magnetic order, or give one to a crystal that really has none."], "caution": "The crystal's structure or ground state is in some doubt; see the notes after the results.", "values": {"neel_temperature_K": 5.0, "mean_field_temperature_K": 7.3, "curie_weiss_temperature_K": -8.4, "model_keeps_the_order": true, "magnon_bandwidth_meV": 0.81, "fastest_magnon_speed_km_per_s": 0.52, "slowest_magnon_speed_km_per_s": 0.18, "mean_spins_with_what_they_induce_μB": {"Mn": 5.0}, "chief_couplings": [{"pair": "Mn–Mn", "distance_Å": 5.1, "neighbours": 2, "spins": "parallel", "J_meV": -0.06}, {"pair": "Mn–Mn", "distance_Å": 6.15, "neighbours": 4, "spins": "opposed", "J_meV": -0.41}, {"pair": "Mn–Mn", "distance_Å": 6.34, "neighbours": 4, "spins": "opposed", "J_meV": -0.1}, {"pair": "Mn–Mn", "distance_Å": 8.41, "neighbours": 2, "spins": "parallel", "J_meV": 0.0}, {"pair": "Mn–Mn", "distance_Å": 8.98, "neighbours": 2, "spins": "parallel", "J_meV": 0.0}]}, "structure": {"cell": {"a": 5.096, "b": 8.413, "c": 8.976, "beta": 121.08}, "sites": [["Mg", "4e", 0.0126, 0.1406, 0.6071], ["Mn", "2a", 0, 0, 0], ["P", "4e", 0.3298, 0.6986, 0.2974], ["O", "4e", 0.1705, 0.6372, 0.7379], ["O", "4e", 0.1783, 0.5791, 0.1449], ["O", "4e", 0.2714, 0.6524, 0.4435], ["O", "4e", 0.3277, 0.2067, 0.1371]], "relaxed_in": "r²SCAN+U (U = 1.7 eV on Mn)", "starting_structure": "a calculated one from the Materials Project"}, "ground_state": {"method": "r²SCAN+U", "program": "dft", "energy_above_hull_meV_per_atom": 4, "magnetic_order": "antiferromagnetic"}, "notes_on_the_results": {"notes": ["They are fitted to E = −Σ J e·e over pairs of unit vectors, so a positive J favours parallel spins. There are 6 couplings, out to 9.0 Å, which take in those of longer bonds. Of the couplings, 1 is too small to tell from none, and taken as none. The fit misses the energies by 0.00 meV per spin, where those energies span 2.0 meV per spin.", "All of one atom's couplings add up to: Mn +1.90 meV. In such a sum each counts as positive where it favours this order. In the model, parallel spins lie 2.0 meV per spin above this order, with the structure held.", "In the model this order is stable against every small turn, so no spiral, canting or other order lies lower.", "The remaining notes are on the crystal's structure and ground state.", "In rougher runs, whose k-points may differ, another magnetic order has nearly the lowest one's energy, and a gap in r²SCAN+U that is about 0.3 eV narrower."]}, "run_times": {"this_property": ["r²SCAN+U single point, 17 runs (spin-polarised): from 14 s (26 atoms, 36 k-points) to 2.7 min (52 atoms, 18 k-points) on 16 vCPUs, summing to 12 min.", "UppASD, classical Heisenberg Monte Carlo temperature scan with the model's ground state and spin waves (2 spins and 14 couplings per cell, supercells of some thousands of spins): 31 s on 16 vCPUs (AMD EPYC).", "Together these used 3.2 vCPU-hours."]}}